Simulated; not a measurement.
{"film": "amorphous InGaZnO₄ of low density (5.53 g/cm³)", "defect": "one H in an oxygen vacancy", "series": "Single H atoms in oxygen vacancies in amorphous InGaZnO₄ of low density (5.53 g/cm³), from site to site", "method": "Plane-wave PAW DFT in our DFT code, at the one k-point (¼, ¼, ¼) and at the film's own fixed lattice. r²SCAN found the structures, with the middle of a smooth cutoff at 330 eV in the searches and then at 540 eV. HSE06, DD-PBE0 and HISS are single points at those structures, at 510 eV. DD-PBE0 has 1/ε∞ = 0.292 of exact exchange, by the film's calculated ε∞, and HISS is a double range-separated hybrid. An even number of electrons was relaxed without spin, and then tested for a lower magnetic state in r²SCAN, but in the hybrids only at saddles with a narrow gap. \"HSE06, relaxed\" is no single point, but has each structure converged again in HSE06. At each charge DFT relaxed starting structures about the site, and for a full shell that stayed there a learned potential proposed more. The lowest form at the site was taken, which needn't be the lowest in the cell. Where hops were searched, it then settled, step by step, into any lower minimum that it reaches with its electrons kept, either over less than 0.2 eV or, if that minimum is no hop away, by a way no higher than its lowest hop. Values are for the settled form unless they say otherwise. Only forms with the H on metal were searched, and a hydroxyl beside trapped electrons may lie lower. Further electrons count as the defect's if a metal within 4.2 Å of the H has a good share of them, so their trap may be a new bond beside it. Some starts at −1 moved metals or an O by 1 to 3 Å to make room for one, and how fast such a form arises is unknown. The learned potential followed up only the first round of those starts, and only where that gave a new or lower form. A formation energy has the Fermi level at the conduction edge, counts O from ½O₂ and H from ½H₂ at rest, and has Kumagai and Oba's correction for a charge's images. A level (q/q′) is the Fermi level at which those charges tie. Levels are counted from the same method's conduction edge in the perfect cell, with its atoms at rest, so a negative one is in the gap and a positive one in the band. That edge is at Γ, from a 2×2×2 mesh. Electrons that spread over more than a quarter of the atoms are the band's, and give no value. Atoms' shares and charges, lengths and harmonic wavenumbers are r²SCAN's. A free energy adds the ideal gas and three modes for each atom that comes or goes, and no other change in the film's vibrations or edges. To see whether the glass itself had relaxed, each full shell's form was undone, with any missing O put back in the best of up to 25 holes. A form one hop away wasn't, and may include such a gain. It's the end of one of the lowest few hops, and others may end lower. In, Ga and Zn count as bonded to O within 2.65, 2.35 and 2.5 Å, and to H within 2.45, 2.2 and 2.25. A bond to O is broken or made if it passes that by 0.15 Å on both sides. Coordinates are in Å from the O, the vacant site, the H or the middle of two H.", "film's_making": "The film is modelled by 8 cubic, periodic and stoichiometric cells of 168 atoms, with no surface and no hydrogen of their own. A learned potential cooled each from a melt, at 10 K/ps from 1,900 to 700 K, in a swollen box that it then released, which left it less dense, with wider voids. r²SCAN relaxed the cells to zero pressure, though a cube keeps a shear stress of about 1 GPa, and aged them: it put a vacancy (neutral, and +2) or a proton at each O, or a hydride beside each metal atom, relaxed, undid that and relaxed again, and kept any form that was over 0.04 eV lower with no O–O or metal–metal bond. A wider search can still find lower ones. A sputtered or ALD film isn't made so, and its structure may differ.", "known_errors": "At 34 sites r²SCAN's search was repeated with twice the effort and another seed. Of their 60 forms, 49 kept their energy within 0.05 eV. Seven came out lower, by up to 0.4 eV (about 30% of r²SCAN's gap), and four higher, by up to 0.75. Forms in five compositions were relaxed again in cells eight times as large, in r²SCAN at the lower cutoff and with no new search. Some bare vacancies then gave their electrons to the band, and fell by 0.4 to 1.5 eV (30% of r²SCAN's gap or more), so the small cell can hold forms that a film wouldn't. They were all three neutral ones whose filled level lay within 0.3 eV of the conduction edge, three of 13 from there to 0.7, and seven of nine at +1 within 0.6, but none of 13 deeper forms. With electrons kept at the defect, 39 levels moved by 0.05 eV (root mean square; 4% of that gap), and 81 formation energies by 0.06, but 20 others, in which more than five atoms move over 0.5 Å, by 0.18 (15%). At the same structures, 16 r²SCAN levels differed in VASP by 0.04 eV, and 40 formation energies by 0.07 (root mean squares; 3 and 5% of the gap). From each method's conduction edge, 29 levels lay on average 0.57 eV higher in r²SCAN than in the RPA with G₀W₀'s edge, and 0.40 higher in HSE06 (19 and 14% of G₀W₀'s gap). DD-PBE0's and HISS's differed from the RPA's by 2 and 5% of it (root mean squares), though their gaps are 17% wider. Those tests were made before starts that rearrange the film were added at −1. With about twice the starts, that form's energy then stayed within 0.05 eV at 11 of 16 sites, fell at two, by up to 0.7 eV (about half of r²SCAN's gap), and rose at three, by up to 0.5. In cells eight times as large, 20 forms with two electrons trapped beside one H were relaxed again too. Five of the nine whose filled level lay over r²SCAN's conduction edge or within 0.3 eV of it gave them to the band, but none of 11 deeper ones. With their electrons kept, their levels moved by 0.05 eV (root mean square; 3% of r²SCAN's gap). ", "lab_check": "We found no measured thermodynamic level or formation energy of this defect in an amorphous film, so those and their trends with composition are unchecked. In crystalline ZnO, r²SCAN makes H on an O site a shallow donor, as is observed. Five of hydrogen's harmonic wavenumbers in crystalline ZnO and In₂O₃ were 5.3% from measured ones in r²SCAN (root mean square, with the stretches' anharmonicity taken out), which just misses our bar of 5%. This defect's two were 8% low and 5% high. HSE06's gap of amorphous InGaZnO₄ is 21% under measured ones, and DD-PBE0's and HISS's are 8 to 9% over.", "cell": {"atoms": "In24 Ga24 Zn24 O96", "side_Å": 13.11, "film's_density_g/cm³": 5.53}, "site": "cell 1, site 111 (InGa2), an O that was chosen at random, apart from its cell's others", "that_O_in_the_perfect_film": {"its_metals_(and_how_many_O_each_has)": "Ga at 1.81 Å (4 O), Ga at 1.90 Å (4 O), In at 2.14 Å (6 O)", "Bader_charge_e": -1.31, "electron's_potential_energy_over_the_mean_at_O_eV": 0.33, "atoms_within_3.5_Å_xyz": "O 0.00 0.00 0.00; Ga 0.52 -1.62 0.62; Ga 1.00 1.61 0.01; In -0.69 0.15 -2.02; O 0.17 2.05 -1.60; O 1.14 -1.27 -2.22; O -0.39 -1.77 2.24; O 2.79 0.93 -0.06; O 0.50 2.46 1.59; Zn 2.69 -0.84 -1.06; O -0.24 -2.98 -0.39; O 2.34 -1.79 0.66; O -2.76 0.23 -1.62; O -2.51 1.48 1.38; O 1.75 -0.03 2.85"}, "cell's_gap_eV": {"r²SCAN": 1.36, "HSE06": 2.53, "DD-PBE0": 3.64, "HISS": 3.42, "HSE06, relaxed": 2.61}, "calculated_static_permittivity_in_the_correction": 11.0, "charges": [{"charge": "+1", "starting_structures": "27", "hydrogen_is": "H on metal", "hydrogen": [{"nearest_O_Å": 2.609, "its_metals": "Ga at 1.60 Å (3 O), In at 2.15 Å (5 O)", "Bader_charge_e": -0.45}], "from_the_chosen_site_Å": 0.26, "film's_change": {"furthest_move": "Ga by 0.63 Å", "move_over_0.5_Å": "1 Ga", "bonds_made": "1 Ga–O"}, "atoms_within_3.5_Å_xyz": "H 0.00 0.00 0.00; Ga 0.62 -1.36 0.58; In -0.53 0.28 -2.07; O 0.22 2.14 -1.48; O 1.26 -1.03 -2.17; O -0.24 -1.57 2.22; Ga 1.41 2.33 -0.13; O -0.09 -2.79 -0.37; O 2.44 -1.49 0.63; O -2.55 0.34 -1.58; O -2.27 1.58 1.37; Zn 2.86 -0.55 -1.06; O 0.70 2.65 1.56; O 2.93 1.22 -0.17; O 1.93 0.12 2.88", "H's_wavenumbers_cm⁻¹": [1781, 838, 630], "formation_energy_eV": {"r²SCAN": 2.73, "HSE06": 2.79, "DD-PBE0": 3.28, "HISS": 3.36, "HSE06, relaxed": 2.84}, "of_which_the_images'_correction_in_r²SCAN_eV": 0.11, "to_add_for_a_free_energy_eV": {"for its H, against 0.05 bar of H₂": {"100 °C": 0.32, "250 °C": 0.44}, "note": "Those two gases can't be in equilibrium together. In H₂, water sets a far lower potential for O, which wasn't calculated."}}, {"charge": "0", "starting_structures": "11, of which 8 gave electrons to the conduction band", "hydrogen_is": "H on metal", "hydrogen": [{"nearest_O_Å": 2.586, "its_metals": "Ga at 1.58 Å (3 O), In at 2.13 Å (4 O)", "Bader_charge_e": -0.43}], "trapped_electrons": {"of_the_highest_filled_level": "In with 4 O has 23% (and gains 0.44 e), Zn with 3 O has 16% (and gains 0.18 e)", "closest_of_those_metals": "In–Zn at 3.17 Å, against 3.57 in the perfect film"}, "from_the_chosen_site_Å": 0.34, "film's_change": {"furthest_move": "O by 1.70 Å", "move_over_0.5_Å": "3 O, 1 Zn and 1 Ga", "bonds_broken": "1 In–O, 1 Ga–O and 1 Zn–O", "bonds_made": "1 In–O, 2 Ga–O and 1 Zn–O"}, "trapped_electrons'_Kohn–Sham_level_eV": {"r²SCAN": -0.18, "HSE06": -0.71, "DD-PBE0": -1.67, "HISS": -1.2, "HSE06, relaxed": -0.8}, "formation_energy_eV": {"r²SCAN": 4.25, "HSE06": 4.21, "DD-PBE0": 4.26, "HISS": 4.51, "HSE06, relaxed": 4.21}}, {"charge": "−1", "starting_structures": "67, of which 38 gave electrons to the conduction band", "hydrogen_is": "H on metal", "hydrogen": [{"nearest_O_Å": 2.583, "its_metals": "Ga at 1.56 Å (3 O), In at 2.31 Å (4 O)", "Bader_charge_e": -0.42}], "trapped_electrons": {"of_the_highest_filled_level": "Zn with 3 O has 21% (and gains 0.46 e), In with 4 O has 20% (and gains 0.71 e)", "closest_of_those_metals": "Zn–In at 2.60 Å, against 3.57 in the perfect film"}, "from_the_chosen_site_Å": 0.26, "film's_change": {"furthest_move": "O by 1.65 Å", "move_over_0.5_Å": "4 O, 2 Zn and 1 Ga", "bonds_broken": "1 In–O, 1 Ga–O and 2 Zn–O", "bonds_made": "1 In–O, 2 Ga–O and 1 Zn–O"}, "atoms_within_3.5_Å_xyz": "H 0.00 0.00 0.00; Ga 0.58 -1.38 0.43; In -0.28 0.35 -2.26; O 0.23 2.20 -1.33; O -0.08 -1.72 2.15; Ga 1.54 2.33 -0.09; O -0.14 -2.82 -0.54; O 2.40 -1.57 0.36; O -2.35 0.35 -1.74; O -2.16 1.55 1.29; O 0.80 2.70 1.60; O 3.09 1.26 0.06; O 1.97 0.07 2.71; Zn -2.80 1.83 -0.51", "H's_wavenumbers_cm⁻¹": [1933, 698, 592], "trapped_electrons'_Kohn–Sham_level_eV": {"r²SCAN": -0.46, "HSE06": -1.09, "DD-PBE0": -2.06, "HISS": -1.61, "HSE06, relaxed": -1.17}, "formation_energy_eV": {"r²SCAN": 4.21, "HSE06": 3.87, "DD-PBE0": 3.46, "HISS": 3.81, "HSE06, relaxed": 3.81}, "of_which_the_images'_correction_in_r²SCAN_eV": 0.08, "to_add_for_a_free_energy_eV": {"note": "Those two gases can't be in equilibrium together. In H₂, water sets a far lower potential for O, which wasn't calculated."}}], "level_(+1/−1)_from_the_conduction_edge_eV": {"r²SCAN": 0.74, "HSE06": 0.54, "DD-PBE0": 0.09, "HISS": 0.22, "HSE06, relaxed": 0.48}, "stable_charge_at_the_conduction_edge,_before_any_hop": {"r²SCAN": "+1", "HSE06": "+1", "DD-PBE0": "+1", "HISS": "+1", "HSE06, relaxed": "+1"}, "those_methods_agree_on_it": true, "formation_energy_of_this_site's_vacancy_with_no_H,_before_any_settling_elsewhere,_by_charge_eV": {"+2": {"r²SCAN": 2.84, "HSE06": 3.03, "DD-PBE0": 3.98, "HISS": 3.95, "HSE06, relaxed": 3.08}, "0": {"r²SCAN": 3.54, "HSE06": 3.33, "DD-PBE0": 3.42, "HISS": 3.75, "HSE06, relaxed": 3.31}}, "energy_of_filling_it_from_H₂,_for_each_H,_with_electrons_at_the_conduction_edge_eV": {"from charge 0 to +1": {"r²SCAN": -0.81, "HSE06": -0.53, "DD-PBE0": -0.13, "HISS": -0.39, "HSE06, relaxed": -0.47}, "from charge +2 to +1": {"r²SCAN": -0.11, "HSE06": -0.24, "DD-PBE0": -0.7, "HISS": -0.59, "HSE06, relaxed": -0.24}}, "notes": ["At charge 0, in r²SCAN, the highest filled level lies over the conduction edge or within 0.6 eV of it, so in a larger cell the band may take its electrons.", "At charge −1, the film doesn't go back once the defect is undone, but in r²SCAN stays 0.60 eV over where it began."], "note_on_the_runs": "A run of rough relaxations has up to four, with the time of all and the steps of the longest.", "run_times": ["rough r²SCAN relaxations of a search, in our DFT code, 14 runs (168 atoms): 42 to 351 s each on 8 vCPUs (AMD EPYC).", "relaxations with a learned potential, and not DFT, 2 runs (168 atoms): 5 to 6 s each on one shared H100.", "rough r²SCAN relaxations of a search, in our DFT code, 33 runs (168 atoms): 143 to 2,365 s each on 4 vCPUs (AMD EPYC, Intel Xeon).", "r²SCAN relaxation and single point, in our DFT code, 4 runs (168 atoms): 200 to 1,142 s each on 8 vCPUs (AMD EPYC, Intel Xeon).", "single points in HSE06, DD-PBE0, HISS, with the search for lower states, in our DFT code, 2 runs (168 atoms): 39 to 79 s each on one H200.", "HSE06 relaxation and single point, in our DFT code, 2 runs (168 atoms): 20 to 26 s each on one H200.", "r²SCAN force constants by finite differences, in our DFT code, 3 runs (168 atoms): 247 to 588 s each on 8 vCPUs (AMD EPYC, Intel Xeon).", "single points in HSE06, DD-PBE0, HISS, with the search for lower states, in our DFT code, 2 runs (168 atoms): 47 to 186 s each on one H100.", "HSE06 relaxation and single point, in our DFT code, 2 runs (168 atoms): 30 to 62 s each on one H100.", "the molecule O₂ in each method, in our DFT code (2 atoms): 229 s on 8 vCPUs (AMD EPYC).", "the molecule H₂ in each method, in our DFT code (2 atoms): 53 s on one H200.", "r²SCAN relaxation and single point, in our DFT code (168 atoms): 12 s on one H200.", "single points in r²SCAN, HSE06, DD-PBE0, HISS, with the search for lower states, in our DFT code (168 atoms): 120 s on one H200.", "single points in HSE06, with the search for lower states, in our DFT code (168 atoms): 39 s on one H200."]}